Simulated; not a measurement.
{"formula": "Sr4OI6", "space_group": "P6_3mc", "property": "spin–orbit splittings at the band edges", "method": {"name": "r²SCAN with spin–orbit coupling", "program": "dft", "known_error": "In our tests on 11 semiconductors with no atom heavier than tellurium, r²SCAN's split-off energies were typically 5% under the measured ones (in Carrier and Wei, arXiv:cond-mat/0403409), while its gaps are usually too narrow, and its spin splittings have had only one test against measurement (Sakano et al., arXiv:1205.3005)."}, "notes": ["The bands, and so the gap, were made self-consistent with spin–orbit coupling, with no atom moved.", "Coordinates of k are in the reciprocal axes of the conventional cell.", "The remaining notes are on the crystal's structure and ground state.", "The gap of a halide in r²SCAN+rVV10 is typically 25 to 35% too narrow, by our tests.", "With spin–orbit coupling a gap in r²SCAN+rVV10 is usually too narrow, so it needn't be nearer the real one than the gap without."], "caution": "Some of these results are doubtful; see the notes after them.", "structure": {"cell": {"a": 10.465, "c": 8.068}, "sites": [["Sr", "2b", "1/3", "2/3", 0], ["Sr", "6c", 0.2061, 0.7939, 0.3881], ["O", "2b", "1/3", "2/3", 0.2952], ["I", "6c", 0.1342, 0.8658, 0.01], ["I", "6c", 0.4649, 0.5351, 0.6948]], "relaxed_in": "r²SCAN+rVV10", "starting_structure": "a measured one from the Crystallography Open Database"}, "values": {"r²SCAN_gap_without_the_coupling_eV": 4.45, "r²SCAN_gap_with_the_coupling_eV": 4.24, "valence_top_at": "Γ", "conduction_bottom_at": "near k = (0, 0, 0.42)", "valence_spin_splitting_meV": 0, "valence_spin_splitting_coefficient_α_eV_Å": "under 0.05", "conduction_spin_splitting_meV": 0}, "ground_state": {"method": "r²SCAN+rVV10", "program": "dft", "energy_above_hull_meV_per_atom": 0, "magnetic_order": "none"}, "notes_on_the_results": {"notes": ["Without the coupling, the valence edge at Γ has three levels within 99 meV. With it, the second pair of levels there lies 97 meV lower than the first, and the third 143 meV lower. The closest fit to one threefold level has a split-off energy of 65 meV. That doesn't count as a value, since without the coupling another level lies only 245 meV beyond them, and may be among those pairs.", "Without the coupling, the conduction edge isn't a threefold level that lies clear of the other bands, so it gets no split-off energy.", "Spins at the valence edge: the band's two branches lie within 1 meV of each other. Near Γ they have no splitting that is linear in k, or one with a coefficient under 0.05 eV Å.", "Spins at the conduction edge: the band's two branches lie within 1 meV of each other. The edge lies 0.065 Å⁻¹ from A, where time reversal makes them meet, and 7.1 meV lower than the band there. That is more than the splitting, so the edge has been moved by something else, and no linear coefficient describes it.", "The remaining notes are on the crystal's structure and ground state.", "The ground state's band edges weren't searched for again with spin–orbit coupling, so its gap with that may be too wide."]}, "run_times": {"this_property": ["r²SCAN single point, 2 runs (22 atoms): 27 s (3×3×3 k-mesh) and 40 s (80 k-points) on 4 vCPUs (AMD EPYC).", "r²SCAN single point with band energies, 2 runs (22 atoms, 3×3×3 k-mesh): 17 s (bands at 24 k-points) and 30 s (bands at 28 k-points) on 16 vCPUs (AMD EPYC).", "r²SCAN single point with band energies (22 atoms, 3×3×3 k-mesh, bands at 6 k-points): 39 s on 4 vCPUs (AMD EPYC).", "r²SCAN+SOC single point with band energies (22 atoms, 3×3×3 k-mesh, with a search for the band edges over many further k-points): 2.8 min on 16 vCPUs (AMD EPYC).", "Together these used 64 vCPU-minutes."]}}